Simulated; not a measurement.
{"formula": "Li3Ce2YSe6", "space_group": "C2/m", "property": "effective masses", "method": {"name": "r²SCAN without spin–orbit coupling or phonons, as the bare bands' conductivity masses, averaged over each edge's carriers at 300 K", "program": "The DFT code and BoltzTraP2 26.3.1", "known_error": "We have no test on magnets or on bands as narrow as its holes', whose masses depend strongly on the functional, and whose real carriers often hop as small polarons."}, "notes": ["A carrier's mass is the harmonic mean over directions.", "The distance to the next band is the least at one k-point, among the states within 0.1 eV of the edge.", "The moments are held in their order, which a real crystal may have lost at 300 K. Another order, even of nearly the same energy, can halve or double a heavy mass.", "Values are capped at 50 mₑ. A heavier mass is only rough, and the interpolation's noise can make it far too light.", "Coordinates of k are in the reciprocal axes of the conventional cell.", "The remaining notes are on the crystal's structure and ground state.", "r²SCAN leaves the 4f electron of trivalent Ce at the Fermi level, which can make an insulator a metal. A partly filled 4f shell has several states in r²SCAN, and a calculation can end in one that is up to 0.1 eV per atom above the lowest.", "r²SCAN can choose the wrong magnetic order, or give one to a crystal that really has none."], "caution": "Some of these results are doubtful; see the notes after them.", "values": {"electron_mass_mₑ": 0.96, "electron_masses_by_direction_mₑ": {"at 3° from the normal to the ab plane": 0.86, "along b": 0.99, "at 3° from a": 1.0}, "electron_density_of_states_mass_mₑ": 1.7, "effective_density_of_conduction_states_at_300_K_per_cm3": 5.5e+19, "conduction_bottom_at": "zone-boundary point k = (0, 1, 0)", "distance_to_the_next_conduction_band_of_its_spin_eV": 0.07, "hole_mass_mₑ": "over 50", "hole_masses_by_direction_mₑ": {"at 9° from c": "over 50", "at 9° from the normal to the bc plane": "over 50", "along b": "over 50"}, "hole_density_of_states_mass_mₑ": 36, "effective_density_of_valence_states_at_300_K_per_cm3": 5.4e+21, "valence_top_at": "Γ", "distance_to_the_next_valence_band_of_its_spin_eV": 1.32}, "structure": {"cell": {"a": 7.255, "b": 12.583, "c": 6.935, "beta": 110.24}, "sites": [["Li", "2a", 0, 0, 0], ["Li", "4g", 0, 0.3416, 0], ["Ce", "4h", 0, 0.1674, 0.5], ["Y", "2d", 0, 0.5, 0.5], ["Se", "4i", 0.2598, 0, 0.7539], ["Se", "8j", 0.2466, 0.3384, 0.7563]], "relaxed_in": "r²SCAN", "starting_structure": "a calculated one from the Alexandria database"}, "ground_state": {"method": "r²SCAN", "program": "dft", "energy_above_hull_meV_per_atom": 0, "magnetic_order": "antiferromagnetic", "kind_of_order_is_decided_in_this_method": false}, "notes_on_the_results": {"notes": ["The valence band comes within 0.02 eV of its top at the zone-boundary point k = (0, 1, 0) too.", "Holes, whose edge lies at Γ: 590 mₑ at 9° from c, 1400 at 9° from the normal to the bc plane and 1500 along b, with a harmonic mean of 980. Their band comes within 0.02 eV of that edge at the zone-boundary point k = (0, 1, 0), where the gap counts as direct. Their density-of-states mass, with all bands and valleys, is 35.9 mₑ. At the edge's own wavevector, the next band of its spin lies 1.33 eV lower. Among the states within 0.1 eV of the edge, that vertical distance falls to about 1.32 eV.", "HSE06 puts a band edge in another valley, so the masses may differ from these.", "The gap of these bands, 0.88 eV, is well under HSE06's, 2.49, so their edges may be other states than the real ones, or have other shapes.", "The conduction band may be cerium's 4f, which r²SCAN misplaces.", "The remaining notes are on the crystal's structure and ground state.", "The magnetic order is undecided, since the lowest states are too close to rank with confidence.", "The gap depends on the order: in r²SCAN and on the same k-points, another state, with a net moment of 2.0 μB per formula unit, has a gap that is 0.11 eV narrower.", "Beside the open 4f shell of trivalent Ce, the gap in r²SCAN usually opens at the 4f levels, and one of this size was typically a third of HSE06's in our tests."]}, "run_times": {"this_property": ["r²SCAN single point with band energies, 5 runs (12 atoms, 135 k-points, spin-polarised): from 3.0 min (bands at 64 k-points) to 5.8 min (bands at 320 k-points) on 16 vCPUs (Intel Xeon), summing to 21 min.", "BoltzTraP2, band interpolation and Boltzmann transport (12 atoms, 12 bands, 508 irreducible k-points): 8 s on 4 vCPUs (AMD EPYC).", "Together these used 5.5 vCPU-hours."]}}